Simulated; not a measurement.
{"formula": "Cs3PbCe3Te8", "space_group": "R-3m", "property": "plasma frequency and Fermi velocity", "method": {"name": "r²SCAN+rVV10", "program": "The DFT code and BoltzTraP2 26.3.1", "known_error": "In our tests on 28 metals, its plasma frequencies missed the measured ones by 13% in the median and were mostly too high, most of all in the magnets Fe and FeSn, at 1.7 and 2.6 times the measured."}, "notes": ["BoltzTraP2 interpolated the bands from 638 irreducible k-points. The sums over the Fermi surface are at 300 K, without spin–orbit coupling, averaged over magnetic domains. The plasma frequency is Drude's, unscreened. All electrons are taken to have one mean free path λ, which isn't calculated. Correlations that make electrons heavier are left out.", "These are the figures of the magnetic order that is given, and can change much with that order.", "Where Ce's 4f states lie at the Fermi level, their correlation can make the real velocity and plasma frequency far lower.", "The remaining notes are on the crystal's structure and ground state.", "r²SCAN leaves the 4f electron of trivalent Ce at the Fermi level, which can make an insulator a metal. A partly filled 4f shell has several states in r²SCAN, and a calculation can end in one that is up to 0.1 eV per atom above the lowest.", "r²SCAN+rVV10 can give a metal moments that are too large, or that the real one lacks, and can choose the wrong order."], "caution": "Some of these results are doubtful; see the notes after them.", "values": {"plasma_frequency_eV": 0.08, "rms_fermi_velocity_1e5_m_per_s": 0.1, "resistivity_times_mean_free_path_1e-16_ohm_m2": 909, "lowest_plasma_frequency_eV": 0.03, "highest_plasma_frequency_eV": 0.1, "resistivity_times_mean_free_path_along_best_axis_1e-16_ohm_m2": 613, "resistivity_times_mean_free_path_along_worst_axis_1e-16_ohm_m2": null, "spin_polarisation_of_current_percent": 52}, "structure": {"cell": {"a": 9.16, "c": 26.601}, "sites": [["Cs", "9d", 0.5, 0, 0.5], ["Pb", "3a", 0, 0, 0], ["Ce", "9e", 0.5, 0, 0], ["Te", "6c", 0, 0, 0.2687], ["Te", "18h", 0.1587, 0.8413, 0.602]], "relaxed_in": "r²SCAN+rVV10", "starting_structure": "a calculated one from the Alexandria database"}, "ground_state": {"method": "r²SCAN+rVV10", "program": "dft", "energy_above_hull_meV_per_atom": 80, "magnetic_order": "ferromagnetic"}, "notes_on_the_results": {"notes": ["Those differ slightly, which adds to the error of any difference between the runs, and can by itself fail a check.", "The plasma frequency is 0.10 eV in the ab plane and 0.03 along c, with a root mean square of 0.08.", "The resistivity times λ is 613 × 10⁻¹⁶ Ω m² in the ab plane and 25000 along c, with a harmonic mean of 909. A product of over 999 isn't given as a value, since it is only rough, and the k-mesh's noise can make it far too low.", "The mean plasma frequency is 0.07 eV for the majority spin and 0.04 eV for the minority spin, which add in squares. In these sums the two spins have 1.24 and 0.00 states per eV and atom. With one relaxation time, the current's spin polarisation is 52%, in favour of the majority spin.", "A plasma frequency under 0.2 eV may be mostly the k-mesh's noise.", "The remaining notes are on the crystal's structure and ground state.", "In its magnetic order, a distortion shifts atoms by up to 0.03 Å, which is averaged out in the structure that is given.", "The ground state's Fermi level lies less than 0.1 eV below a gap of about 0.3 eV, with 1 hole between them for every 15 atoms."]}, "run_times": {"this_property": ["r²SCAN+rVV10 single point with band energies, 8 runs (15 atoms, 144 k-points, spin-polarised): from 2.1 min (bands at 37 k-points) to 4.5 min (bands at 251 k-points) on 16 vCPUs (Intel Xeon), summing to 26 min.", "r²SCAN+rVV10 single point with band energies, 7 runs (15 atoms, 144 k-points, spin-polarised): from 15 min (bands at 320 k-points) to 21 min (bands at 100 k-points) on 32 vCPUs (Intel Xeon), summing to 2.1 h.", "BoltzTraP2, band interpolation and Boltzmann transport, 4 runs (15 atoms, 14 bands): from 3 s (37 irreducible k-points) to 6 s (251 irreducible k-points) on 4 vCPUs, summing to 16 s.", "Together these used 75 vCPU-hours."]}}